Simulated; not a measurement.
{"formula": "U3Pt3Sn4", "space_group": "I-43d", "property": "plasma frequency and Fermi velocity", "method": {"name": "r²SCAN", "program": "The DFT code and BoltzTraP2 26.3.1", "known_error": "In our tests on 28 metals, its plasma frequencies missed the measured ones by 13% in the median and were mostly too high, most of all in the magnets Fe and FeSn, at 1.7 and 2.6 times the measured."}, "notes": ["BoltzTraP2 interpolated the bands from 1924 irreducible k-points. The sums over the Fermi surface are at 300 K, without spin–orbit coupling, averaged over magnetic domains. The plasma frequency is Drude's, unscreened. All electrons are taken to have one mean free path λ, which isn't calculated. Correlations that make electrons heavier are left out.", "In reality an actinide's 5f bands are much changed by spin–orbit coupling and by correlation, which are left out, so these figures are only a rough guide wherever those bands reach the Fermi level.", "These are the figures of the magnetic order that is given, and can change much with that order.", "The remaining notes are on the crystal's structure and ground state.", "A partly filled 5f shell has several states in r²SCAN, and a calculation can end in one that is up to 0.1 eV per atom above the lowest, with another gap and another ranking of the magnetic orders. In our tests, r²SCAN's volumes for metals with moments on uranium ran from 4% too small to 7% too large.", "DFT can miss strong correlation in the 5f bands of uranium, so the real states at the Fermi level may be quite different.", "r²SCAN can give a metal moments that are too large, or that the real one lacks, and can choose the wrong order."], "caution": "The crystal's structure or ground state is in some doubt; see the notes after the results.", "structure": {"cell": {"a": 9.802}, "sites": [["U", "12a", 0.375, 0, 0.25], ["Pt", "12b", 0.875, 0, 0.25], ["Sn", "16c", 0.0848, 0.0848, 0.0848]], "relaxed_in": "r²SCAN", "starting_structure": "a calculated one from the Materials Project"}, "values": {"plasma_frequency_eV": 1.53, "rms_fermi_velocity_1e5_m_per_s": 1.49, "resistivity_times_mean_free_path_1e-16_ohm_m2": 34.0}, "ground_state": {"method": "r²SCAN", "program": "dft", "energy_above_hull_meV_per_atom": 16, "magnetic_order": "antiferromagnetic"}, "notes_on_the_results": {"notes": ["On their own k-mesh, these sums have 0.95 states per eV and atom at the Fermi level.", "The remaining notes are on the crystal's structure and ground state.", "The ground state's moments on uranium are the spins alone, without the orbital moments that spin–orbit coupling brings. The real moments on uranium, and their order, may be quite different, and in many such metals they vanish.", "A distortion to a lower symmetry strains the crystal by up to 0.2% and shifts atoms by up to 0.02 Å, which is averaged out in the structure that is given."]}, "run_times": {"this_property": ["r²SCAN single point with band energies, 12 runs (20 atoms, 6×6×6 k-mesh, spin-polarised): from 6.7 min (bands at 91 k-points) to 11 min (bands at 320 k-points) on 16 vCPUs (AMD EPYC), summing to 1.9 h.", "BoltzTraP2, band interpolation and Boltzmann transport, 4 runs (20 atoms): from 5 s (22 bands, 91 irreducible k-points) to 24 s (26 bands, 1,924 irreducible k-points) on 4 vCPUs (AMD EPYC), summing to 40 s.", "Together these used 30 vCPU-hours."]}}